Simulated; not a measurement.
{"formula": "CoRhNbO6", "space_group": "P4_2nm", "property": "plasma frequency and Fermi velocity", "method": {"name": "r²SCAN+U (U = 2.3 eV on Co)", "program": "The DFT code and BoltzTraP2 26.3.1", "known_error": "In our tests on 28 metals, its plasma frequencies missed the measured ones by 13% in the median and were mostly too high, most of all in the magnets Fe and FeSn, at 1.7 and 2.6 times the measured."}, "notes": ["BoltzTraP2 interpolated the bands from 288 irreducible k-points. The sums over the Fermi surface are at 300 K, without spin–orbit coupling. The plasma frequency is Drude's, unscreened. All electrons are taken to have one mean free path λ, which isn't calculated. Correlations that make electrons heavier are left out.", "These figures depend on the U, and this method can leave a real Mott insulator metallic.", "These are the figures of the magnetic order that is given, and can change much with that order.", "The remaining notes are on the crystal's structure and ground state.", "r²SCAN+U can choose the wrong magnetic order, or give one to a crystal that really has none."], "caution": "Some of these results are doubtful; see the notes after them.", "values": {"plasma_frequency_eV": 0.28, "rms_fermi_velocity_1e5_m_per_s": 0.91, "resistivity_times_mean_free_path_1e-16_ohm_m2": 645, "lowest_plasma_frequency_eV": 0.23, "highest_plasma_frequency_eV": 0.3, "resistivity_times_mean_free_path_along_best_axis_1e-16_ohm_m2": 592, "resistivity_times_mean_free_path_along_worst_axis_1e-16_ohm_m2": 787, "spin_polarisation_of_current_percent": -100}, "structure": {"cell": {"a": 4.567, "c": 8.885}, "sites": [["Co", "2a", 0, 0, 0], ["Rh", "2a", 0, 0, 0.3366], ["Nb", "2a", 0, 0, 0.6595], ["O", "4c", 0.1905, 0.1905, 0.1635], ["O", "4c", 0.1945, 0.1945, 0.8368], ["O", "4c", 0.2109, 0.2109, 0.5063]], "relaxed_in": "r²SCAN+U (U = 2.3 eV on Co)", "starting_structure": "a calculated one from the Alexandria database"}, "ground_state": {"method": "r²SCAN+U", "program": "dft", "energy_above_hull_meV_per_atom": 80, "magnetic_order": "ferromagnetic"}, "notes_on_the_results": {"notes": ["The plasma frequency is 0.30 eV in the ab plane and 0.23 along c, with a root mean square of 0.28.", "The resistivity times λ is 592 × 10⁻¹⁶ Ω m² in the ab plane and 787 along c, with a harmonic mean of 645.", "The mean plasma frequency is 0.00 eV for the majority spin and 0.28 eV for the minority spin, which add in squares. In these sums the two spins have 0.00 and 0.04 states per eV and atom. With one relaxation time, the current's spin polarisation is 100%, in favour of the minority spin.", "In this method it has few carriers, whose number rests on a slight overlap of the bands, so these figures are only rough.", "The remaining notes are on the crystal's structure and ground state.", "The crystal comes out as a metal with its U, which suits insulators: a U favours moments, and an order of charges or orbitals that would open a gap can be missed.", "The ground state leaves out spin–orbit coupling, which is strong on Rh, and can change or remove the moments, and with them the order and any gap."]}, "run_times": {"this_property": ["r²SCAN+U single point with band energies, 5 runs (18 atoms, 486 k-points, spin-polarised): from 26 s (bands at 50 k-points) to 87 s (bands at 320 k-points) on 16 vCPUs, summing to 4.8 min.", "BoltzTraP2, band interpolation and Boltzmann transport, 3 runs (18 atoms, 6 bands): from 3 s (50 irreducible k-points) to 4 s (288 irreducible k-points) on 4 vCPUs (AMD EPYC), summing to 10 s.", "Together these used 77 vCPU-minutes."]}}